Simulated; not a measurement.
{"material": "amorphous Pr₂Zr₂O₇ on 4H-SiC", "family": "amorphous insulators on GaN and silicon carbide", "design": {"channel": "4H-SiC", "host": "Zr", "guest": "Pr", "share": 0.5, "nitrogen": 0}, "what": "one periodic stack of amorphous Pr₂Zr₂O₇ and 4H-SiC(0001), with two interfaces", "formula": "Pr16Zr16C120H24O68Si120", "method": "Quenched from the melt with the learned potential PET-MAD, and partly relaxed in r²SCAN (our DFT code) with the channel's inner planes held. The barriers use this stack's line-up, HSE06 edges for the channel, and dielectric-dependent PBE0 edges for the vibrating glass. The channel is two mirrored halves, whose backs are capped with hydrogen and face each other across a gap.", "check_against_measurements": {"summary": "Barriers for holes were compared with 18 photoemission values from three groups, mostly of simple oxides on GaN. A change of insulator within one group's values was 0.63 eV off, against 1.03 eV for predicting no change, but among the metal oxides alone it was hardly better than predicting no change. Barriers for electrons failed the same check (1.6 eV off, no better than no change), and oxynitrides, the interface's own dipole and the other properties are unchecked.", "properties": {"barrier for holes": {"bar": "missed, with an error in a change of 0.63 eV, where 0.5 was allowed and predicting no change gives 1.03", "least_change_taken_as_resolved": "0.65 eV"}}, "failed": {"barrier for electrons": "an error in a change of 1.63 eV, against a bar of 0.50 and 1.60 for predicting no change"}}, "known_limit": "Against 12 measured cases on GaN and SiC, ten of this method's conduction edges were within about 0.8 eV, as often high as low. MgO's was about 3 eV too low, and that of an oxide of Al and Ti 1.5 eV too high. So a change in the barrier for electrons between insulators was no better than predicting none. Where our DFT code holds a lanthanide's 4f shell in the core, it uses pslibrary's PAW files with an added f projector. That projector was set by agreement with VASP, so a repeat in VASP isn't wholly independent.", "caveats": ["The learned potential treated Pr as La. DFT has Pr with its 4f shell in the core, so the edges leave out any 4f levels.", "By our own rule, a cell is partly crystallised if its cations' strongest Bragg peak is over half a perfect crystal's. Glassy ones have 0.15 to 0.4 of it, and some lie between.", "The hybrid's gaps of these glasses can miss those of real films by about 2 eV either way. Silica's is 9.9 eV against a measured 8.9 (Afanas'ev and Stesmans, 2000), and MgO's barriers on GaN are 2.3 eV for holes and 0.1 for electrons, against a measured 1.2 and 2.8 (Supardan and colleagues, 2019)."], "quench_ps": 13.8, "partly_crystallised": false, "strongest_bragg_peak_of_the_cations": 0.441, "barriers_ev": {"electrons": 0.63, "holes": 1.787}, "r2scan_gap_at_one_k_point_ev": 1.646, "largest_force_left_ev_angstrom": 0.079, "structure_from_learned_potential": {"lattice_angstrom": [[9.228, 5.328, 0.0], [-9.228, 5.328, 0.0], [0.0, 0.0, 44.724]], "sites_fractional": [["Si", 0.998, 0.5013, 0.6111], ["Si", 0.1718, 0.8339, 0.6121], ["Si", 0.0052, 0.9994, 0.6121], ["Si", 0.1671, 0.3341, 0.6126], ["Si", 0.3288, 0.6608, 0.6119], ["Si", 0.3367, 0.166, 0.6126], ["Si", 0.4988, 0.498, 0.6145], ["Si", 0.6714, 0.835, 0.6144], ["Si", 0.5097, 0.0133, 0.6138], ["Si", 0.6701, 0.3382, 0.6132], ["Si", 0.836, 0.6699, 0.6122], ["Si", 0.838, 0.1704, 0.6119], ["C", 0.1671, 0.6664, 0.5978], ["C", 0.3382, 0.0008, 0.5987], ["C", 0.1689, 0.1679, 0.5991], ["C", 0.3345, 0.4985, 0.5986], ["C", 0.5015, 0.8356, 0.6016], ["C", 0.5023, 0.3348, 0.5992], ["C", 0.6661, 0.667, 0.5998], ["C", 0.8365, 0.0007, 0.5993], ["C", 0.6731, 0.173, 0.5983], ["C", 0.8334, 0.5031, 0.5982], ["C", 0.0042, 0.8344, 0.5981], ["C", 0.0025, 0.3355, 0.5981], ["Si", 0.1667, 0.6667, 0.556], ["Si", 0.3344, 0.0001, 0.5565], ["Si", 0.167, 0.167, 0.5566], ["Si", 0.3336, 0.4994, 0.5564], ["Si", 0.5003, 0.8339, 0.5574], ["Si", 0.5005, 0.3339, 0.5568], ["Si", 0.6661, 0.6665, 0.557], ["Si", 0.8336, 0.9997, 0.5566], ["Si", 0.6675, 0.1679, 0.5563], ["Si", 0.8329, 0.5004, 0.5562], ["Si", 0.0007, 0.8335, 0.5562], ["Si", 0.0004, 0.3336, 0.5561], ["C", 0.1667, 0.5, 0.5425], ["C", 0.3333, 0.8333, 0.5425], ["C", 0.1667, 1.0, 0.5425], ["C", 0.3333, 0.3333, 0.5425], ["C", 0.5, 0.6667, 0.5425], ["C", 0.5, 0.1667, 0.5425], ["C", 0.6667, 0.5, 0.5425], ["C", 0.8333, 0.8333, 0.5425], ["C", 0.6667, 1.0, 0.5425], ["C", 0.8333, 0.3333, 0.5425], ["C", 0.0, 0.6667, 0.5425], ["C", 0.0, 0.1667, 0.5425], ["Si", 0.1667, 0.5, 0.5001], ["Si", 0.3333, 0.8333, 0.5001], ["Si", 0.1667, 1.0, 0.5001], ["Si", 0.3333, 0.3333, 0.5001], ["Si", 0.5, 0.6667, 0.5001], ["Si", 0.5, 0.1667, 0.5001], ["Si", 0.6667, 0.5, 0.5001], ["Si", 0.8333, 0.8333, 0.5001], ["Si", 0.6667, 1.0, 0.5001], ["Si", 0.8333, 0.3333, 0.5001], ["Si", 0.0, 0.6667, 0.5001], ["Si", 0.0, 0.1667, 0.5001], ["C", 0.1667, 0.6667, 0.486], ["C", 0.3333, 0.0, 0.486], ["C", 0.1667, 0.1667, 0.486], ["C", 0.3333, 0.5, 0.486], ["C", 0.5, 0.8333, 0.486], ["C", 0.5, 0.3333, 0.486], ["C", 0.6667, 0.6667, 0.486], ["C", 0.8333, 0.0, 0.486], ["C", 0.6667, 0.1667, 0.486], ["C", 0.8333, 0.5, 0.486], ["C", 0.0, 0.8333, 0.486], ["C", 0.0, 0.3333, 0.486], ["Si", 0.1667, 0.6667, 0.4438], ["Si", 0.3333, 0.0, 0.4438], ["Si", 0.1667, 0.1667, 0.4438], ["Si", 0.3333, 0.5, 0.4438], ["Si", 0.5, 0.8333, 0.4438], ["Si", 0.5, 0.3333, 0.4438], ["Si", 0.6667, 0.6667, 0.4438], ["Si", 0.8333, 0.0, 0.4438], ["Si", 0.6667, 0.1667, 0.4438], ["Si", 0.8333, 0.5, 0.4438], ["Si", 0.0, 0.8333, 0.4438], ["Si", 0.0, 0.3333, 0.4438], ["C", 1.0, 0.5, 0.4299], ["C", 0.1667, 0.8333, 0.4299], ["C", 0.0, 0.0, 0.4299], ["C", 0.1667, 0.3333, 0.4299], ["C", 0.3333, 0.6667, 0.4299], ["C", 0.3333, 0.1667, 0.4299], ["C", 0.5, 0.5, 0.4299], ["C", 0.6667, 0.8333, 0.4299], ["C", 0.5, 1.0, 0.4299], ["C", 0.6667, 0.3333, 0.4299], ["C", 0.8333, 0.6667, 0.4299], ["C", 0.8333, 0.1667, 0.4299], ["Si", 1.0, 0.5, 0.3875], ["Si", 0.1667, 0.8333, 0.3875], ["Si", 0.0, 0.0, 0.3875], ["Si", 0.1667, 0.3333, 0.3875], ["Si", 0.3333, 0.6667, 0.3875], ["Si", 0.3333, 0.1667, 0.3875], ["Si", 0.5, 0.5, 0.3875], ["Si", 0.6667, 0.8333, 0.3875], ["Si", 0.5, 1.0, 0.3875], ["Si", 0.6667, 0.3333, 0.3875], ["Si", 0.8333, 0.6667, 0.3875], ["Si", 0.8333, 0.1667, 0.3875], ["C", 0.1667, 0.6667, 0.3734], ["C", 0.3333, 0.0, 0.3734], ["C", 0.1667, 0.1667, 0.3734], ["C", 0.3333, 0.5, 0.3734], ["C", 0.5, 0.8333, 0.3734], ["C", 0.5, 0.3333, 0.3734], ["C", 0.6667, 0.6667, 0.3734], ["C", 0.8333, 0.0, 0.3734], ["C", 0.6667, 0.1667, 0.3734], ["C", 0.8333, 0.5, 0.3734], ["C", 0.0, 0.8333, 0.3734], ["C", 0.0, 0.3333, 0.3734], ["H", 0.1667, 0.6667, 0.3495], ["H", 0.3333, 0.0, 0.3495], ["H", 0.1667, 0.1667, 0.3495], ["H", 0.3333, 0.5, 0.3495], ["H", 0.5, 0.8333, 0.3495], ["H", 0.5, 0.3333, 0.3495], ["H", 0.6667, 0.6667, 0.3495], ["H", 0.8333, 0.0, 0.3495], ["H", 0.6667, 0.1667, 0.3495], ["H", 0.8333, 0.5, 0.3495], ["H", 0.0, 0.8333, 0.3495], ["H", 0.0, 0.3333, 0.3495], ["Si", 0.0016, 0.5035, 0.9996], ["Si", 0.1622, 0.833, 0.0001], ["Si", 0.9963, 0.9993, 0.001], ["Si", 0.1647, 0.3349, 0.0001], ["Si", 0.3387, 0.6697, 0.9992], ["Si", 0.3271, 0.1668, 0.0001], ["Si", 0.4969, 0.5005, 0.0009], ["Si", 0.67, 0.8441, 0.0001], ["Si", 0.4965, 0.9999, 0.0002], ["Si", 0.6573, 0.3278, 0.9998], ["Si", 0.8291, 0.6654, 0.9979], ["Si", 0.8327, 0.1735, 0.0001], ["C", 0.1691, 0.6692, 0.0136], ["C", 0.3297, 0.0011, 0.0141], ["C", 0.1634, 0.1674, 0.0144], ["C", 0.3312, 0.5007, 0.0145], ["C", 0.5007, 0.8364, 0.0144], ["C", 0.4952, 0.3326, 0.0144], ["C", 0.6659, 0.6711, 0.0133], ["C", 0.8345, 0.0066, 0.0148], ["C", 0.6631, 0.1664, 0.0145], ["C", 0.829, 0.4979, 0.0128], ["C", 0.9951, 0.8311, 0.0143], ["C", 0.0005, 0.3374, 0.0144], ["Si", 0.1673, 0.667, 0.0559], ["Si", 0.3326, 0.0002, 0.0561], ["Si", 0.1662, 0.1668, 0.0564], ["Si", 0.3333, 0.5002, 0.0563], ["Si", 0.5001, 0.8338, 0.0562], ["Si", 0.4992, 0.3334, 0.0564], ["Si", 0.6663, 0.6671, 0.0558], ["Si", 0.8334, 0.0011, 0.0564], ["Si", 0.6662, 0.1666, 0.0563], ["Si", 0.8326, 0.4997, 0.0555], ["Si", 0.9987, 0.8324, 0.0561], ["Si", 0.0002, 0.3342, 0.0562], ["C", 0.1667, 0.5, 0.0703], ["C", 0.3333, 0.8333, 0.0703], ["C", 0.1667, 1.0, 0.0703], ["C", 0.3333, 0.3333, 0.0703], ["C", 0.5, 0.6667, 0.0703], ["C", 0.5, 0.1667, 0.0703], ["C", 0.6667, 0.5, 0.0703], ["C", 0.8333, 0.8333, 0.0703], ["C", 0.6667, 1.0, 0.0703], ["C", 0.8333, 0.3333, 0.0703], ["C", 0.0, 0.6667, 0.0703], ["C", 0.0, 0.1667, 0.0703], ["Si", 0.1667, 0.5, 0.1126], ["Si", 0.3333, 0.8333, 0.1126], ["Si", 0.1667, 1.0, 0.1126], ["Si", 0.3333, 0.3333, 0.1126], ["Si", 0.5, 0.6667, 0.1126], ["Si", 0.5, 0.1667, 0.1126], ["Si", 0.6667, 0.5, 0.1126], ["Si", 0.8333, 0.8333, 0.1126], ["Si", 0.6667, 1.0, 0.1126], ["Si", 0.8333, 0.3333, 0.1126], ["Si", 0.0, 0.6667, 0.1126], ["Si", 0.0, 0.1667, 0.1126], ["C", 0.1667, 0.6667, 0.1267], ["C", 0.3333, 0.0, 0.1267], ["C", 0.1667, 0.1667, 0.1267], ["C", 0.3333, 0.5, 0.1267], ["C", 0.5, 0.8333, 0.1267], ["C", 0.5, 0.3333, 0.1267], ["C", 0.6667, 0.6667, 0.1267], ["C", 0.8333, 0.0, 0.1267], ["C", 0.6667, 0.1667, 0.1267], ["C", 0.8333, 0.5, 0.1267], ["C", 0.0, 0.8333, 0.1267], ["C", 0.0, 0.3333, 0.1267], ["Si", 0.1667, 0.6667, 0.1689], ["Si", 0.3333, 0.0, 0.1689], ["Si", 0.1667, 0.1667, 0.1689], ["Si", 0.3333, 0.5, 0.1689], ["Si", 0.5, 0.8333, 0.1689], ["Si", 0.5, 0.3333, 0.1689], ["Si", 0.6667, 0.6667, 0.1689], ["Si", 0.8333, 0.0, 0.1689], ["Si", 0.6667, 0.1667, 0.1689], ["Si", 0.8333, 0.5, 0.1689], ["Si", 0.0, 0.8333, 0.1689], ["Si", 0.0, 0.3333, 0.1689], ["C", 1.0, 0.5, 0.1828], ["C", 0.1667, 0.8333, 0.1828], ["C", 0.0, 0.0, 0.1828], ["C", 0.1667, 0.3333, 0.1828], ["C", 0.3333, 0.6667, 0.1828], ["C", 0.3333, 0.1667, 0.1828], ["C", 0.5, 0.5, 0.1828], ["C", 0.6667, 0.8333, 0.1828], ["C", 0.5, 1.0, 0.1828], ["C", 0.6667, 0.3333, 0.1828], ["C", 0.8333, 0.6667, 0.1828], ["C", 0.8333, 0.1667, 0.1828], ["Si", 1.0, 0.5, 0.2252], ["Si", 0.1667, 0.8333, 0.2252], ["Si", 0.0, 0.0, 0.2252], ["Si", 0.1667, 0.3333, 0.2252], ["Si", 0.3333, 0.6667, 0.2252], ["Si", 0.3333, 0.1667, 0.2252], ["Si", 0.5, 0.5, 0.2252], ["Si", 0.6667, 0.8333, 0.2252], ["Si", 0.5, 1.0, 0.2252], ["Si", 0.6667, 0.3333, 0.2252], ["Si", 0.8333, 0.6667, 0.2252], ["Si", 0.8333, 0.1667, 0.2252], ["C", 0.1667, 0.6667, 0.2393], ["C", 0.3333, 0.0, 0.2393], ["C", 0.1667, 0.1667, 0.2393], ["C", 0.3333, 0.5, 0.2393], ["C", 0.5, 0.8333, 0.2393], ["C", 0.5, 0.3333, 0.2393], ["C", 0.6667, 0.6667, 0.2393], ["C", 0.8333, 0.0, 0.2393], ["C", 0.6667, 0.1667, 0.2393], ["C", 0.8333, 0.5, 0.2393], ["C", 0.0, 0.8333, 0.2393], ["C", 0.0, 0.3333, 0.2393], ["H", 0.1667, 0.6667, 0.2632], ["H", 0.3333, 0.0, 0.2632], ["H", 0.1667, 0.1667, 0.2632], ["H", 0.3333, 0.5, 0.2632], ["H", 0.5, 0.8333, 0.2632], ["H", 0.5, 0.3333, 0.2632], ["H", 0.6667, 0.6667, 0.2632], ["H", 0.8333, 0.0, 0.2632], ["H", 0.6667, 0.1667, 0.2632], ["H", 0.8333, 0.5, 0.2632], ["H", 0.0, 0.8333, 0.2632], ["H", 0.0, 0.3333, 0.2632], ["O", 0.2665, 0.9683, 0.9123], ["O", 0.3589, 0.6698, 0.9634], ["Zr", 0.8421, 0.7022, 0.8796], ["O", 0.4208, 0.4404, 0.8461], ["O", 0.5345, 0.0995, 0.7749], ["O", 0.6344, 0.1857, 0.9062], ["O", 0.8181, 0.6575, 0.9616], ["O", 0.4731, 0.4398, 0.7197], ["O", 0.7286, 0.4933, 0.7708], ["Pr", 0.2925, 0.2635, 0.685], ["O", 0.9923, 0.4968, 0.6475], ["O", 0.5372, 0.0441, 0.6502], ["O", 0.8911, 0.8765, 0.7916], ["O", 0.1629, 0.3393, 0.6499], ["Zr", 0.4592, 0.0554, 0.8165], ["Zr", 0.2672, 0.2951, 0.9287], ["Pr", 0.5077, 0.3079, 0.7588], ["O", 0.0084, 0.5114, 0.9633], ["O", 0.5382, 0.7276, 0.7189], ["O", 0.2606, 0.7114, 0.875], ["O", 0.087, 0.748, 0.7642], ["O", 0.025, 0.7252, 0.9043], ["O", 0.0404, 0.1415, 0.7051], ["O", 0.2652, 0.8533, 0.8195], ["O", 0.8345, 0.1889, 0.9642], ["Zr", 0.1987, 0.6583, 0.796], ["O", 0.681, 0.3445, 0.6499], ["O", 0.4267, 0.4854, 0.7772], ["Pr", 0.854, 0.6532, 0.8083], ["O", 0.8573, 0.8476, 0.912], ["O", 0.3365, 0.1596, 0.6484], ["O", 0.8334, 0.1161, 0.8705], ["O", 0.1829, 0.2182, 0.7608], ["O", 0.2089, 0.6731, 0.7028], ["Pr", 0.6623, 0.608, 0.6892], ["O", 0.2753, 0.5533, 0.8197], ["O", 0.9942, 0.537, 0.8087], ["O", 0.676, 0.5453, 0.9033], ["Zr", 0.3764, 0.5614, 0.7412], ["Zr", 0.4586, 0.1227, 0.9334], ["Zr", 0.0635, 0.9043, 0.932], ["Zr", 0.2896, 0.3562, 0.8114], ["O", 0.5809, 0.8626, 0.8965], ["O", 0.486, 0.0024, 0.9641], ["O", 0.6601, 0.2125, 0.839], ["O", 0.4434, 0.9646, 0.7185], ["Pr", 0.4633, 0.6786, 0.856], ["O", 0.5517, 0.922, 0.8325], ["O", 0.9941, 0.9952, 0.9647], ["O", 0.6736, 0.3102, 0.717], ["Pr", 0.9047, 0.4968, 0.7407], ["O", 0.1363, 0.4794, 0.7606], ["O", 0.8432, 0.6817, 0.6487], ["O", 0.683, 0.8438, 0.6518], ["O", 0.3213, 0.1689, 0.9631], ["Pr", 0.47, 0.8387, 0.6771], ["O", 0.8124, 0.5198, 0.8552], ["Zr", 0.6184, 0.039, 0.8718], ["O", 0.6835, 0.8643, 0.964], ["O", 0.8454, 0.1724, 0.6489], ["Pr", 0.8158, 0.4466, 0.9303], ["O", 0.8755, 0.1169, 0.7571], ["O", 0.7308, 0.7451, 0.848], ["O", 0.1715, 0.3367, 0.9637], ["O", 0.4331, 0.2794, 0.9115], ["Pr", 0.0057, 0.9614, 0.7483], ["Pr", 0.8519, 0.062, 0.9265], ["O", 0.3612, 0.7503, 0.7619], ["Zr", 0.0172, 0.8143, 0.6772], ["O", 0.3063, 0.6382, 0.6485], ["Pr", 0.1936, 0.6086, 0.9244], ["Zr", 0.1292, 0.4876, 0.6758], ["Zr", 0.2478, 0.824, 0.7319], ["Pr", 0.5892, 0.6648, 0.9346], ["O", 0.1604, 0.9384, 0.7116], ["O", 0.9818, 0.4186, 0.8998], ["O", 0.9116, 0.6428, 0.7042], ["Zr", 0.7239, 0.2367, 0.6813], ["O", 0.169, 0.8272, 0.6488], ["O", 0.1017, 0.1168, 0.9125], ["O", 0.0865, 0.2448, 0.8266], ["O", 0.9434, 0.3521, 0.7027], ["O", 0.3954, 0.2171, 0.8107], ["Pr", 0.9355, 0.3715, 0.8505], ["Zr", 0.868, 0.0247, 0.6781], ["O", 0.4906, 0.4915, 0.6513], ["O", 0.3418, 0.4971, 0.9111], ["Zr", 0.2137, 0.8648, 0.869], ["O", 0.8584, 0.8573, 0.7017], ["O", 0.7105, 0.0456, 0.6995], ["Zr", 0.0544, 0.2808, 0.7402], ["O", 0.0286, 0.8592, 0.8524], ["O", 0.6289, 0.3068, 0.9636], ["Pr", 0.5512, 0.3386, 0.865], ["O", 0.4109, 0.0479, 0.8633], ["Pr", 0.9213, 0.0032, 0.8358], ["O", 0.1492, 0.8317, 0.9639], ["O", 0.2296, 0.4297, 0.7093], ["O", 0.0069, 0.9897, 0.6495], ["Pr", 0.6216, 0.9698, 0.7503]]}, "structure_after_r2scan": {"lattice_angstrom": [[9.228, 5.328, 0.0], [-9.228, 5.328, 0.0], [0.0, 0.0, 44.724]], "sites_fractional": [["Si", 0.9968, 0.4999, 0.6109], ["Si", 0.1693, 0.8325, 0.6121], ["Si", 0.0031, 0.9972, 0.6123], ["Si", 0.1658, 0.333, 0.6125], ["Si", 0.3267, 0.6589, 0.6121], ["Si", 0.3348, 0.1638, 0.6129], ["Si", 0.4973, 0.4959, 0.6142], ["Si", 0.6686, 0.832, 0.6146], ["Si", 0.5066, 0.0098, 0.6136], ["Si", 0.6685, 0.3356, 0.6131], ["Si", 0.8352, 0.6686, 0.6122], ["Si", 0.836, 0.1679, 0.612], ["C", 0.1658, 0.6653, 0.5978], ["C", 0.3362, 0.9992, 0.5987], ["C", 0.1672, 0.1664, 0.5992], ["C", 0.3334, 0.4974, 0.5986], ["C", 0.4994, 0.8332, 0.6015], ["C", 0.5007, 0.3326, 0.5992], ["C", 0.665, 0.6652, 0.5998], ["C", 0.8344, 0.9986, 0.5995], ["C", 0.671, 0.1703, 0.5983], ["C", 0.8321, 0.5014, 0.5982], ["C", 0.0026, 0.8331, 0.598], ["C", 0.0007, 0.3336, 0.5981], ["Si", 0.1664, 0.6665, 0.5561], ["Si", 0.3341, 0.9998, 0.5566], ["Si", 0.1667, 0.1667, 0.5567], ["Si", 0.3334, 0.4992, 0.5565], ["Si", 0.4998, 0.8333, 0.5574], ["Si", 0.5003, 0.3334, 0.5569], ["Si", 0.6659, 0.6662, 0.5571], ["Si", 0.8333, 0.9993, 0.5568], ["Si", 0.6672, 0.1675, 0.5564], ["Si", 0.8326, 0.5001, 0.5563], ["Si", 0.0005, 0.8333, 0.5562], ["Si", 0.0001, 0.3332, 0.5562], ["C", 0.1667, 0.5, 0.5425], ["C", 0.3333, 0.8333, 0.5425], ["C", 0.1667, 1.0, 0.5425], ["C", 0.3333, 0.3333, 0.5425], ["C", 0.5, 0.6667, 0.5425], ["C", 0.5, 0.1667, 0.5425], ["C", 0.6667, 0.5, 0.5425], ["C", 0.8333, 0.8333, 0.5425], ["C", 0.6667, 1.0, 0.5425], ["C", 0.8333, 0.3333, 0.5425], ["C", 0.0, 0.6667, 0.5425], ["C", 0.0, 0.1667, 0.5425], ["Si", 0.1667, 0.5, 0.5001], ["Si", 0.3333, 0.8333, 0.5001], ["Si", 0.1667, 1.0, 0.5001], ["Si", 0.3333, 0.3333, 0.5001], ["Si", 0.5, 0.6667, 0.5001], ["Si", 0.5, 0.1667, 0.5001], ["Si", 0.6667, 0.5, 0.5001], ["Si", 0.8333, 0.8333, 0.5001], ["Si", 0.6667, 1.0, 0.5001], ["Si", 0.8333, 0.3333, 0.5001], ["Si", 0.0, 0.6667, 0.5001], ["Si", 0.0, 0.1667, 0.5001], ["C", 0.1667, 0.6667, 0.486], ["C", 0.3333, 0.0, 0.486], ["C", 0.1667, 0.1667, 0.486], ["C", 0.3333, 0.5, 0.486], ["C", 0.5, 0.8333, 0.486], ["C", 0.5, 0.3333, 0.486], ["C", 0.6667, 0.6667, 0.486], ["C", 0.8333, 0.0, 0.486], ["C", 0.6667, 0.1667, 0.486], ["C", 0.8333, 0.5, 0.486], ["C", 0.0, 0.8333, 0.486], ["C", 0.0, 0.3333, 0.486], ["Si", 0.1667, 0.6667, 0.4438], ["Si", 0.3333, 0.0, 0.4438], ["Si", 0.1667, 0.1667, 0.4438], ["Si", 0.3333, 0.5, 0.4438], ["Si", 0.5, 0.8333, 0.4438], ["Si", 0.5, 0.3333, 0.4438], ["Si", 0.6667, 0.6667, 0.4438], ["Si", 0.8333, 0.0, 0.4438], ["Si", 0.6667, 0.1667, 0.4438], ["Si", 0.8333, 0.5, 0.4438], ["Si", 0.0, 0.8333, 0.4438], ["Si", 0.0, 0.3333, 0.4438], ["C", 1.0, 0.5, 0.4299], ["C", 0.1667, 0.8333, 0.4299], ["C", 0.0, 0.0, 0.4299], ["C", 0.1667, 0.3333, 0.4299], ["C", 0.3333, 0.6667, 0.4299], ["C", 0.3333, 0.1667, 0.4299], ["C", 0.5, 0.5, 0.4299], ["C", 0.6667, 0.8333, 0.4299], ["C", 0.5, 1.0, 0.4299], ["C", 0.6667, 0.3333, 0.4299], ["C", 0.8333, 0.6667, 0.4299], ["C", 0.8333, 0.1667, 0.4299], ["Si", 1.0, 0.5, 0.3875], ["Si", 0.1667, 0.8333, 0.3875], ["Si", 0.0, 0.0, 0.3875], ["Si", 0.1667, 0.3333, 0.3875], ["Si", 0.3333, 0.6667, 0.3875], ["Si", 0.3333, 0.1667, 0.3875], ["Si", 0.5, 0.5, 0.3875], ["Si", 0.6667, 0.8333, 0.3875], ["Si", 0.5, 1.0, 0.3875], ["Si", 0.6667, 0.3333, 0.3875], ["Si", 0.8333, 0.6667, 0.3875], ["Si", 0.8333, 0.1667, 0.3875], ["C", 0.1667, 0.6667, 0.3734], ["C", 0.3333, 0.0, 0.3734], ["C", 0.1667, 0.1667, 0.3734], ["C", 0.3333, 0.5, 0.3734], ["C", 0.5, 0.8333, 0.3734], ["C", 0.5, 0.3333, 0.3734], ["C", 0.6667, 0.6667, 0.3734], ["C", 0.8333, 0.0, 0.3734], ["C", 0.6667, 0.1667, 0.3734], ["C", 0.8333, 0.5, 0.3734], ["C", 0.0, 0.8333, 0.3734], ["C", 0.0, 0.3333, 0.3734], ["H", 0.1667, 0.6667, 0.3495], ["H", 0.3333, 0.0, 0.3495], ["H", 0.1667, 0.1667, 0.3495], ["H", 0.3333, 0.5, 0.3495], ["H", 0.5, 0.8333, 0.3495], ["H", 0.5, 0.3333, 0.3495], ["H", 0.6667, 0.6667, 0.3495], ["H", 0.8333, 0.0, 0.3495], ["H", 0.6667, 0.1667, 0.3495], ["H", 0.8333, 0.5, 0.3495], ["H", 0.0, 0.8333, 0.3495], ["H", 0.0, 0.3333, 0.3495], ["Si", 0.0003, 0.5004, 0.9992], ["Si", 0.1658, 0.831, 0.001], ["Si", 0.9982, 0.9987, 0.9994], ["Si", 0.1639, 0.3319, 0.9991], ["Si", 0.3395, 0.6691, 0.9985], ["Si", 0.3265, 0.1639, 0.9995], ["Si", 0.4984, 0.4993, 0.0086], ["Si", 0.6705, 0.8442, 0.9991], ["Si", 0.4972, 0.9996, 0.9998], ["Si", 0.6593, 0.3272, 0.9996], ["Si", 0.8361, 0.6657, 0.9984], ["Si", 0.8323, 0.1719, 0.999], ["C", 0.1695, 0.6655, 0.0135], ["C", 0.3314, 0.0009, 0.0142], ["C", 0.1638, 0.1662, 0.0136], ["C", 0.3312, 0.499, 0.0142], ["C", 0.5011, 0.8351, 0.0138], ["C", 0.4954, 0.3306, 0.0145], ["C", 0.6676, 0.6694, 0.0122], ["C", 0.8357, 0.0049, 0.0138], ["C", 0.664, 0.1655, 0.0142], ["C", 0.8299, 0.4972, 0.013], ["C", 0.9981, 0.8321, 0.0143], ["C", 0.0008, 0.3352, 0.0137], ["Si", 0.1675, 0.6665, 0.0558], ["Si", 0.3326, 0.0001, 0.0561], ["Si", 0.1653, 0.1658, 0.0559], ["Si", 0.3318, 0.4996, 0.057], ["Si", 0.5001, 0.8343, 0.0559], ["Si", 0.4989, 0.3318, 0.0572], ["Si", 0.6675, 0.6678, 0.0566], ["Si", 0.8338, 0.0016, 0.0558], ["Si", 0.6667, 0.1663, 0.056], ["Si", 0.8333, 0.4993, 0.0555], ["Si", 0.9997, 0.8329, 0.0561], ["Si", 0.9999, 0.3332, 0.0558], ["C", 0.1667, 0.5, 0.0703], ["C", 0.3333, 0.8333, 0.0703], ["C", 0.1667, 1.0, 0.0703], ["C", 0.3333, 0.3333, 0.0703], ["C", 0.5, 0.6667, 0.0703], ["C", 0.5, 0.1667, 0.0703], ["C", 0.6667, 0.5, 0.0703], ["C", 0.8333, 0.8333, 0.0703], ["C", 0.6667, 1.0, 0.0703], ["C", 0.8333, 0.3333, 0.0703], ["C", 0.0, 0.6667, 0.0703], ["C", 0.0, 0.1667, 0.0703], ["Si", 0.1667, 0.5, 0.1126], ["Si", 0.3333, 0.8333, 0.1126], ["Si", 0.1667, 1.0, 0.1126], ["Si", 0.3333, 0.3333, 0.1126], ["Si", 0.5, 0.6667, 0.1126], ["Si", 0.5, 0.1667, 0.1126], ["Si", 0.6667, 0.5, 0.1126], ["Si", 0.8333, 0.8333, 0.1126], ["Si", 0.6667, 1.0, 0.1126], ["Si", 0.8333, 0.3333, 0.1126], ["Si", 0.0, 0.6667, 0.1126], ["Si", 0.0, 0.1667, 0.1126], ["C", 0.1667, 0.6667, 0.1267], ["C", 0.3333, 0.0, 0.1267], ["C", 0.1667, 0.1667, 0.1267], ["C", 0.3333, 0.5, 0.1267], ["C", 0.5, 0.8333, 0.1267], ["C", 0.5, 0.3333, 0.1267], ["C", 0.6667, 0.6667, 0.1267], ["C", 0.8333, 0.0, 0.1267], ["C", 0.6667, 0.1667, 0.1267], ["C", 0.8333, 0.5, 0.1267], ["C", 0.0, 0.8333, 0.1267], ["C", 0.0, 0.3333, 0.1267], ["Si", 0.1667, 0.6667, 0.1689], ["Si", 0.3333, 0.0, 0.1689], ["Si", 0.1667, 0.1667, 0.1689], ["Si", 0.3333, 0.5, 0.1689], ["Si", 0.5, 0.8333, 0.1689], ["Si", 0.5, 0.3333, 0.1689], ["Si", 0.6667, 0.6667, 0.1689], ["Si", 0.8333, 0.0, 0.1689], ["Si", 0.6667, 0.1667, 0.1689], ["Si", 0.8333, 0.5, 0.1689], ["Si", 0.0, 0.8333, 0.1689], ["Si", 0.0, 0.3333, 0.1689], ["C", 1.0, 0.5, 0.1828], ["C", 0.1667, 0.8333, 0.1828], ["C", 0.0, 0.0, 0.1828], ["C", 0.1667, 0.3333, 0.1828], ["C", 0.3333, 0.6667, 0.1828], ["C", 0.3333, 0.1667, 0.1828], ["C", 0.5, 0.5, 0.1828], ["C", 0.6667, 0.8333, 0.1828], ["C", 0.5, 1.0, 0.1828], ["C", 0.6667, 0.3333, 0.1828], ["C", 0.8333, 0.6667, 0.1828], ["C", 0.8333, 0.1667, 0.1828], ["Si", 1.0, 0.5, 0.2252], ["Si", 0.1667, 0.8333, 0.2252], ["Si", 0.0, 0.0, 0.2252], ["Si", 0.1667, 0.3333, 0.2252], ["Si", 0.3333, 0.6667, 0.2252], ["Si", 0.3333, 0.1667, 0.2252], ["Si", 0.5, 0.5, 0.2252], ["Si", 0.6667, 0.8333, 0.2252], ["Si", 0.5, 1.0, 0.2252], ["Si", 0.6667, 0.3333, 0.2252], ["Si", 0.8333, 0.6667, 0.2252], ["Si", 0.8333, 0.1667, 0.2252], ["C", 0.1667, 0.6667, 0.2393], ["C", 0.3333, 0.0, 0.2393], ["C", 0.1667, 0.1667, 0.2393], ["C", 0.3333, 0.5, 0.2393], ["C", 0.5, 0.8333, 0.2393], ["C", 0.5, 0.3333, 0.2393], ["C", 0.6667, 0.6667, 0.2393], ["C", 0.8333, 0.0, 0.2393], ["C", 0.6667, 0.1667, 0.2393], ["C", 0.8333, 0.5, 0.2393], ["C", 0.0, 0.8333, 0.2393], ["C", 0.0, 0.3333, 0.2393], ["H", 0.1667, 0.6667, 0.2632], ["H", 0.3333, 0.0, 0.2632], ["H", 0.1667, 0.1667, 0.2632], ["H", 0.3333, 0.5, 0.2632], ["H", 0.5, 0.8333, 0.2632], ["H", 0.5, 0.3333, 0.2632], ["H", 0.6667, 0.6667, 0.2632], ["H", 0.8333, 0.0, 0.2632], ["H", 0.6667, 0.1667, 0.2632], ["H", 0.8333, 0.5, 0.2632], ["H", 0.0, 0.8333, 0.2632], ["H", 0.0, 0.3333, 0.2632], ["O", 0.2291, 0.9354, 0.912], ["O", 0.3593, 0.6587, 0.9627], ["Zr", 0.8173, 0.6633, 0.8806], ["O", 0.4071, 0.413, 0.846], ["O", 0.5117, 0.0687, 0.7745], ["O", 0.6119, 0.1564, 0.9063], ["O", 0.8422, 0.6712, 0.9618], ["O", 0.476, 0.4314, 0.719], ["O", 0.7243, 0.4711, 0.7733], ["Pr", 0.2957, 0.2742, 0.6835], ["O", 0.991, 0.4956, 0.6473], ["O", 0.5322, 0.0369, 0.6501], ["O", 0.8991, 0.8676, 0.7951], ["O", 0.1609, 0.3392, 0.6498], ["Zr", 0.4432, 0.0277, 0.8164], ["Zr", 0.2567, 0.2812, 0.9261], ["Pr", 0.5069, 0.2931, 0.7594], ["O", 0.9989, 0.5037, 0.9629], ["O", 0.545, 0.723, 0.7187], ["O", 0.249, 0.6844, 0.8769], ["O", 0.0738, 0.7206, 0.7652], ["O", 0.9908, 0.67, 0.9072], ["O", 0.0486, 0.145, 0.7035], ["O", 0.2507, 0.8297, 0.8197], ["O", 0.8319, 0.1866, 0.9631], ["Zr", 0.1812, 0.6315, 0.7962], ["O", 0.6788, 0.339, 0.6498], ["O", 0.4236, 0.4628, 0.7772], ["Pr", 0.85, 0.637, 0.8099], ["O", 0.8485, 0.8306, 0.9101], ["O", 0.3327, 0.1548, 0.6486], ["O", 0.8126, 0.0825, 0.8703], ["O", 0.1735, 0.2089, 0.7616], ["O", 0.1871, 0.6702, 0.7014], ["Pr", 0.6646, 0.6135, 0.6877], ["O", 0.2697, 0.5299, 0.8174], ["O", 0.9926, 0.5269, 0.8157], ["O", 0.6567, 0.5202, 0.9064], ["Zr", 0.3903, 0.5518, 0.7413], ["Zr", 0.4269, 0.0909, 0.9319], ["Zr", 0.0232, 0.839, 0.9358], ["Zr", 0.2766, 0.3309, 0.8112], ["O", 0.567, 0.831, 0.8967], ["O", 0.4824, 0.9968, 0.9637], ["O", 0.6458, 0.1792, 0.8388], ["O", 0.4339, 0.9474, 0.7179], ["Pr", 0.445, 0.6459, 0.856], ["O", 0.5274, 0.8882, 0.8337], ["O", 0.9998, 0.992, 0.9626], ["O", 0.6618, 0.2897, 0.7177], ["Pr", 0.894, 0.4866, 0.7392], ["O", 0.0848, 0.4508, 0.7625], ["O", 0.8435, 0.6815, 0.6486], ["O", 0.6765, 0.8366, 0.6521], ["O", 0.3225, 0.1673, 0.9625], ["Pr", 0.4655, 0.8328, 0.6771], ["O", 0.787, 0.4814, 0.8571], ["Zr", 0.5996, 0.0077, 0.8718], ["O", 0.6863, 0.8597, 0.9632], ["O", 0.8423, 0.1681, 0.649], ["Pr", 0.802, 0.4118, 0.9292], ["O", 0.8672, 0.0914, 0.7534], ["O", 0.7146, 0.7132, 0.8485], ["O", 0.175, 0.3379, 0.9626], ["O", 0.4088, 0.2458, 0.9086], ["Pr", 0.999, 0.9569, 0.7499], ["Pr", 0.858, 0.0604, 0.9252], ["O", 0.3487, 0.7196, 0.7604], ["Zr", 0.0172, 0.8099, 0.6783], ["O", 0.3025, 0.6358, 0.6487], ["Pr", 0.1757, 0.5693, 0.9247], ["Zr", 0.1221, 0.4837, 0.6759], ["Zr", 0.2399, 0.8106, 0.7334], ["Pr", 0.577, 0.6714, 0.9311], ["O", 0.152, 0.926, 0.7143], ["O", 0.9666, 0.3731, 0.9011], ["O", 0.8936, 0.6332, 0.7034], ["Zr", 0.7137, 0.2246, 0.6809], ["O", 0.1654, 0.826, 0.6487], ["O", 0.0875, 0.1419, 0.9055], ["O", 0.073, 0.2211, 0.827], ["O", 0.9357, 0.3415, 0.7022], ["O", 0.3853, 0.1932, 0.8108], ["Pr", 0.9143, 0.335, 0.8509], ["Zr", 0.8701, 0.0239, 0.6785], ["O", 0.4875, 0.4879, 0.651], ["O", 0.3424, 0.4888, 0.9096], ["Zr", 0.2001, 0.835, 0.8693], ["O", 0.8592, 0.8573, 0.7022], ["O", 0.702, 0.0345, 0.6986], ["Zr", 0.0456, 0.2713, 0.7402], ["O", 0.0112, 0.8179, 0.8542], ["O", 0.6251, 0.3091, 0.9641], ["Pr", 0.5339, 0.3063, 0.8639], ["O", 0.3947, 0.0213, 0.864], ["Pr", 0.9257, 0.9791, 0.8411], ["O", 0.1588, 0.8246, 0.965], ["O", 0.2282, 0.4363, 0.7115], ["O", 0.0025, 0.9853, 0.6496], ["Pr", 0.6135, 0.9541, 0.7485]]}, "definitions": "The barrier for holes is the channel's valence edge less the insulator's, and that for electrons is the insulator's conduction edge less the channel's. By our own rule, the glass's valence edge passes over one filled level for every 20 anions, which in oxides usually puts it 0.2 to 0.7 eV under the highest, and with nitrogen can put it further. Its conduction edge passes over up to as many empty levels that are spread over fewer than ten atoms.", "run_times": ["r²SCAN and HSE06 on the channel's crystal in our DFT code (8 atoms): 8 s on 16 vCPUs (Intel Xeon).", "melt, quench and vibrations of the glass with PET-MAD, 6 runs (99 atoms): 1,091 to 2,233 s each on 4 vCPUs (AMD EPYC, Intel Xeon).", "r²SCAN relaxation of the glass in our DFT code, 6 runs (99 atoms): 152 to 2,165 s each on 16 vCPUs (AMD EPYC, Intel Xeon).", "levels of the glass in our DFT code, once with HSE06 and twice with dielectric-dependent PBE0, 6 runs (99 atoms): 219 to 411 s each on 16 vCPUs (AMD EPYC, Intel Xeon).", "melt and quench of the insulator on the channel with PET-MAD, 10 runs (268 atoms): 625 to 1,461 s each on 16 vCPUs (AMD EPYC, Intel Xeon).", "r²SCAN relaxation of the stack in our DFT code, 10 runs (364 atoms): 320 to 1,356 s each on 16 vCPUs (AMD EPYC, Intel Xeon)."]}